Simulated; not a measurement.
{"formula": "Pd6Sn2S", "space_group": "P-62m", "property": "plasma frequency and Fermi velocity", "method": {"name": "r²SCAN", "program": "The DFT code and BoltzTraP2 26.3.1", "known_error": "In our tests on 28 metals, its plasma frequencies missed the measured ones by 13% in the median and were mostly too high, most of all in the magnets Fe and FeSn, at 1.7 and 2.6 times the measured."}, "notes": ["BoltzTraP2 interpolated the bands from 315 irreducible k-points. The sums over the Fermi surface are at 300 K, without spin–orbit coupling. The plasma frequency is Drude's, unscreened. All electrons are taken to have one mean free path λ, which isn't calculated. Correlations that make electrons heavier are left out."], "structure": {"cell": {"a": 7.203, "c": 3.256}, "sites": [["Pd", "3f", 0.2676, 0, 0], ["Pd", "3g", 0.6159, 0, 0.5], ["Sn", "2c", "1/3", "2/3", 0], ["S", "1b", 0, 0, 0.5]], "relaxed_in": "r²SCAN", "starting_structure": "a calculated one from the Alexandria database"}, "values": {"plasma_frequency_eV": 3.94, "rms_fermi_velocity_1e5_m_per_s": 5.82, "resistivity_times_mean_free_path_1e-16_ohm_m2": 19.1, "lowest_plasma_frequency_eV": 3.88, "highest_plasma_frequency_eV": 4.05, "resistivity_times_mean_free_path_along_best_axis_1e-16_ohm_m2": 17.2, "resistivity_times_mean_free_path_along_worst_axis_1e-16_ohm_m2": 20.2}, "ground_state": {"method": "r²SCAN", "program": "dft", "energy_above_hull_meV_per_atom": 96, "magnetic_order": "none"}, "notes_on_the_results": {"notes": ["The plasma frequency is 3.88 eV in the ab plane and 4.05 along c, with a root mean square of 3.94. On their own k-mesh, these sums have 0.28 states per eV and atom at the Fermi level.", "The resistivity times λ is 20.2 × 10⁻¹⁶ Ω m² in the ab plane and 17.2 along c, with a harmonic mean of 19.1."]}, "run_times": {"this_property": ["r²SCAN single point with band energies, 2 runs (9 atoms, 432 k-points): 39 s (bands at 64 k-points) and 53 s (bands at 132 k-points) on 4 vCPUs (Intel Xeon).", "r²SCAN single point with band energies, 3 runs (9 atoms, 432 k-points): from 14 s (bands at 315 k-points) to 67 s (bands at 320 k-points) on 16 vCPUs (Intel Xeon), summing to 2.0 min.", "BoltzTraP2, band interpolation and Boltzmann transport, 3 runs (9 atoms, 5 bands): from 4 s (64 irreducible k-points) to 5 s (315 irreducible k-points) on 4 vCPUs (AMD EPYC), summing to 14 s.", "Together these used 39 vCPU-minutes."]}}